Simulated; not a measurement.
{"formula": "Mn5SnO8", "space_group": "P1", "property": "Bader charges", "method": {"name": "r²SCAN+U (U = 1.7 eV on Mn), with Bader's analysis of the density", "program": "our DFT code", "known_error": "In our tests on over 100 crystals, our DFT code's and VASP's mean charges of an element differed by 0.01 e in the median, and by about 0.3 e at most, in perchlorates, where our DFT code's match a calculation with all the electrons."}, "notes": ["Sites are numbered by element in the order of the structure's list, and are given only where an element's atoms differ by 0.05 e or more.", "A Bader charge is not an oxidation state: in a salt it's usually smaller, and in an alloy it also counts how the atoms share the space.", "Our own script averages the atoms' charges, and gives any maximum of the density on a bond between two like atoms of a non-metal or metalloid to those atoms.", "The values leave out spin–orbit coupling.", "The remaining notes are on the crystal's structure and ground state.", "In our tests on oxides, the gap in r²SCAN with a U missed measured ones by 0.5 eV on average, and was about as often too wide as too narrow.", "r²SCAN+U can choose the wrong magnetic order, or give one to a crystal that really has none."], "caution": "The crystal's structure or ground state is in some doubt; see the notes after the results.", "values": {"mean_charges_e": {"Mn": 1.64, "Sn": 2.37, "O": -1.32}, "charges_of_unlike_sites_e": {"Mn1": 1.54, "Mn2": 1.55, "Mn3": 1.56, "Mn4": 1.79, "Mn5": 1.55, "Mn6": 1.51, "Mn7": 1.51, "Mn8": 1.8, "Mn9": 1.8, "Mn10": 1.79, "O1": -1.3, "O2": -1.32, "O3": -1.35, "O4": -1.31, "O5": -1.32, "O6": -1.33, "O7": -1.34, "O8": -1.32, "O9": -1.32, "O10": -1.31, "O11": -1.32, "O12": -1.31, "O13": -1.35, "O14": -1.28, "O15": -1.33, "O16": -1.32}, "mean_basin_volumes_Å3": {"Mn": 9.4, "Sn": 13.4, "O": 13.2}}, "structure": {"cell": {"a": 6.062, "b": 6.21, "c": 10.523, "alpha": 87.8, "beta": 73.56, "gamma": 61.61}, "sites": [["Mn", "1a", 0, 0, 0], ["Mn", "1a", -0.009, 0.2424, 0.2444], ["Mn", "1a", -0.0002, 0.9746, 0.5007], ["Mn", "1a", 0.0062, 0.73, 0.744], ["Mn", "1a", 0.0106, 0.4825, 0.4978], ["Mn", "1a", 0.3787, 0.5608, 0.185], ["Mn", "1a", 0.3899, 0.04, 0.6869], ["Mn", "1a", 0.4814, 0.0102, 0.0032], ["Mn", "1a", 0.49, 0.4858, 0.5015], ["Mn", "1a", 1.0005, 0.4852, 0.9984], ["Sn", "1a", 0.605, 0.9224, 0.3113], ["Sn", "1a", 0.6104, 0.4298, 0.8104], ["O", "1a", 0.2145, 0.6272, 0.8776], ["O", "1a", 0.2212, 0.3854, 0.1122], ["O", "1a", 0.2222, 0.129, 0.3794], ["O", "1a", 0.231, 0.8448, 0.6361], ["O", "1a", 0.2666, 0.1158, 0.8882], ["O", "1a", 0.2673, 0.6115, 0.3887], ["O", "1a", 0.2623, 0.8978, 0.1153], ["O", "1a", 0.2697, 0.3777, 0.617], ["O", "1a", 0.7285, 0.8795, 0.1116], ["O", "1a", 0.7322, 0.1058, 0.8809], ["O", "1a", 0.7313, 0.5971, 0.3835], ["O", "1a", 0.7377, 0.3582, 0.6137], ["O", "1a", 0.7541, 0.1038, 0.3722], ["O", "1a", 0.7836, 0.6009, 0.8686], ["O", "1a", 0.7785, 0.3685, 0.105], ["O", "1a", 0.7888, 0.8243, 0.6305]], "relaxed_in": "r²SCAN+U (U = 1.7 eV on Mn)", "starting_structure": "a calculated one from the Materials Project"}, "ground_state": {"method": "r²SCAN+U", "program": "our DFT code", "energy_above_hull_meV_per_atom": 85, "magnetic_order": "ferrimagnetic"}, "notes_on_the_results": {"notes": ["The remaining notes are on the crystal's structure and ground state.", "Another structure of this formula, one built by analogy in space group R-3m, lies 50 meV per atom below the crystal.", "Its opposed Mn moments are equal, as in an antiferromagnet, and it counts as ferrimagnetic only because no symmetry relates their sites."]}, "run_times": {"this_property": ["Our DFT code, r²SCAN+U single point with Bader charges (28 atoms, 108 k-points, spin-polarised): 1.8 min on 16 vCPUs (AMD EPYC)."]}}